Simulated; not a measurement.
{"series": "dissociative adsorption, as the site's atoms change (reaction: AsH₂C(CH₃)₃(g) → AsHC(CH₃)₃* + H*; crystal: Ge; face: (001)-2×1; cover of the other sites: H; site: the two atoms of one dimer)", "what_changes": "the site's atoms", "about": "These values are gathered from the members' own records, and the series may have further members that aren't given here. A pair of members is compared in the methods that have both. The methods disagree on it if two put it in opposite orders, each by more than any stated margin, and it's otherwise too close to tell if one is within that margin. Signs are counted likewise. A percentage is null where the mean size is within the margin. Agreement between methods doesn't show that they're right.", "quantities": [{"quantity": "the barrier from the lowest earlier minimum on the surface to the saddle, in eV", "methods_and_checks": ["Plane-wave PAW DFT on slabs in the DFT code, with no zero-point terms. A learned potential proposed the structures, r²SCAN+rVV10 converged them, and any other method is a single point on those. This sort of step missed our check against measurements. Against 3 measured activation energies of hydrides' and HCl's sticking on Si(001) and Ge(001), with zero-point terms added and the lowest of our mechanisms for each, r²SCAN+rVV10 was off by 0.33 eV on average (98% of their mean size), and too low in each. On the same structures the error was 0.26 eV (77%) in HSE06-D3(BJ), 0.21 eV (62%) in rev-vdW-DF2, 0.19 eV (57%) in RPBE. An apparent activation energy of sticking is only a rough measure of the saddle's energy from the gas. RPBE has no dispersion term, so can put a state that dispersion binds, as it does a large adsorbed molecule, far too high. The methods' agreement is therefore also counted without it. A value “on a cluster” is a hybrid's on the slab, corrected to the named method on a cluster that is cut from it, and so isn't independent of that hybrid's."], "members": [{"member": "at the two atoms of one dimer (bare Ge and bare Ge)", "r²SCAN+rVV10": 0.61, "HSE06-D3(BJ)": 0.69, "rev-vdW-DF2": 0.62, "RPBE": 0.53, "ωB97M-V on a cluster": 0.96}, {"member": "at the two atoms of one dimer (bare Ge and bare Sn)", "note": "Its reaction energy is for the product in which AsHC(CH₃)₃ goes to the Sn atom and H to the Ge atom, and its other values are for a path on which AsHC(CH₃)₃ goes to the Ge atom and H to the Sn atom.", "r²SCAN+rVV10": 0.8, "HSE06-D3(BJ)": 0.95, "rev-vdW-DF2": 0.82, "RPBE": 0.78, "ωB97M-V on a cluster": 1.23}], "agreement": {"margin": 0.03, "all methods but RPBE and ωB97M-V on a cluster": {"on_each_member's_sign": {"agree": 2, "disagree": 0}, "on_each_pair's_order": {"agree": 1, "disagree": 0}}, "all methods": {"on_each_member's_sign": {"agree": 2, "disagree": 0}, "on_each_pair's_order": {"agree": 1, "disagree": 0}}, "HSE06-D3(BJ) against r²SCAN+rVV10": {"on_each_member's_sign": {"agree": 2, "disagree": 0}, "on_each_pair's_order": {"agree": 1, "disagree": 0}, "mean_difference": 0.115, "mean_absolute_difference_as_percent_of_the_mean_size": 16.3, "mean_absolute_difference_in_changes_between_members_as_percent_of_their_mean_size": 36.8}, "rev-vdW-DF2 against r²SCAN+rVV10": {"on_each_member's_sign": {"agree": 2, "disagree": 0}, "on_each_pair's_order": {"agree": 1, "disagree": 0}, "mean_difference": 0.015, "mean_absolute_difference_as_percent_of_the_mean_size": 2.1, "mean_absolute_difference_in_changes_between_members_as_percent_of_their_mean_size": 5.3}, "RPBE against r²SCAN+rVV10": {"on_each_member's_sign": {"agree": 2, "disagree": 0}, "on_each_pair's_order": {"agree": 1, "disagree": 0}, "mean_difference": -0.05, "mean_absolute_difference_as_percent_of_the_mean_size": 7.1, "mean_absolute_difference_in_changes_between_members_as_percent_of_their_mean_size": 31.6}, "ωB97M-V on a cluster against r²SCAN+rVV10": {"on_each_member's_sign": {"agree": 2, "disagree": 0}, "on_each_pair's_order": {"agree": 1, "disagree": 0}, "mean_difference": 0.39, "mean_absolute_difference_as_percent_of_the_mean_size": 55.3, "mean_absolute_difference_in_changes_between_members_as_percent_of_their_mean_size": 42.1}}}, {"quantity": "the largest rise on the whole way from the reactants to the products, any desorption included, in eV", "methods_and_checks": ["Plane-wave PAW DFT on slabs in the DFT code, with no zero-point terms. A learned potential proposed the structures, r²SCAN+rVV10 converged them, and any other method is a single point on those. This sort of step missed our check against measurements. Against 3 measured activation energies of hydrides' and HCl's sticking on Si(001) and Ge(001), with zero-point terms added and the lowest of our mechanisms for each, r²SCAN+rVV10 was off by 0.33 eV on average (98% of their mean size), and too low in each. On the same structures the error was 0.26 eV (77%) in HSE06-D3(BJ), 0.21 eV (62%) in rev-vdW-DF2, 0.19 eV (57%) in RPBE. An apparent activation energy of sticking is only a rough measure of the saddle's energy from the gas. RPBE has no dispersion term, so can put a state that dispersion binds, as it does a large adsorbed molecule, far too high. The methods' agreement is therefore also counted without it. A value “on a cluster” is a hybrid's on the slab, corrected to the named method on a cluster that is cut from it, and so isn't independent of that hybrid's."], "members": [{"member": "at the two atoms of one dimer (bare Ge and bare Ge)", "r²SCAN+rVV10": 0.61, "HSE06-D3(BJ)": 0.69, "rev-vdW-DF2": 0.62, "RPBE": 0.53, "ωB97M-V on a cluster": 0.96}, {"member": "at the two atoms of one dimer (bare Ge and bare Sn)", "note": "Its reaction energy is for the product in which AsHC(CH₃)₃ goes to the Sn atom and H to the Ge atom, and its other values are for a path on which AsHC(CH₃)₃ goes to the Ge atom and H to the Sn atom.", "r²SCAN+rVV10": 0.8, "HSE06-D3(BJ)": 0.95, "rev-vdW-DF2": 0.82, "RPBE": 0.78, "ωB97M-V on a cluster": 1.23}], "agreement": {"margin": 0.03, "all methods but RPBE and ωB97M-V on a cluster": {"on_each_member's_sign": {"agree": 2, "disagree": 0}, "on_each_pair's_order": {"agree": 1, "disagree": 0}}, "all methods": {"on_each_member's_sign": {"agree": 2, "disagree": 0}, "on_each_pair's_order": {"agree": 1, "disagree": 0}}, "HSE06-D3(BJ) against r²SCAN+rVV10": {"on_each_member's_sign": {"agree": 2, "disagree": 0}, "on_each_pair's_order": {"agree": 1, "disagree": 0}, "mean_difference": 0.115, "mean_absolute_difference_as_percent_of_the_mean_size": 16.3, "mean_absolute_difference_in_changes_between_members_as_percent_of_their_mean_size": 36.8}, "rev-vdW-DF2 against r²SCAN+rVV10": {"on_each_member's_sign": {"agree": 2, "disagree": 0}, "on_each_pair's_order": {"agree": 1, "disagree": 0}, "mean_difference": 0.015, "mean_absolute_difference_as_percent_of_the_mean_size": 2.1, "mean_absolute_difference_in_changes_between_members_as_percent_of_their_mean_size": 5.3}, "RPBE against r²SCAN+rVV10": {"on_each_member's_sign": {"agree": 2, "disagree": 0}, "on_each_pair's_order": {"agree": 1, "disagree": 0}, "mean_difference": -0.05, "mean_absolute_difference_as_percent_of_the_mean_size": 7.1, "mean_absolute_difference_in_changes_between_members_as_percent_of_their_mean_size": 31.6}, "ωB97M-V on a cluster against r²SCAN+rVV10": {"on_each_member's_sign": {"agree": 2, "disagree": 0}, "on_each_pair's_order": {"agree": 1, "disagree": 0}, "mean_difference": 0.39, "mean_absolute_difference_as_percent_of_the_mean_size": 55.3, "mean_absolute_difference_in_changes_between_members_as_percent_of_their_mean_size": 42.1}}}, {"quantity": "the saddle's energy from the gas, in eV", "methods_and_checks": ["Plane-wave PAW DFT on slabs in the DFT code, with no zero-point terms. A learned potential proposed the structures, r²SCAN+rVV10 converged them, and any other method is a single point on those. This sort of step missed our check against measurements. Against 3 measured activation energies of hydrides' and HCl's sticking on Si(001) and Ge(001), with zero-point terms added and the lowest of our mechanisms for each, r²SCAN+rVV10 was off by 0.33 eV on average (98% of their mean size), and too low in each. On the same structures the error was 0.26 eV (77%) in HSE06-D3(BJ), 0.21 eV (62%) in rev-vdW-DF2, 0.19 eV (57%) in RPBE. An apparent activation energy of sticking is only a rough measure of the saddle's energy from the gas. RPBE has no dispersion term, so can put a state that dispersion binds, as it does a large adsorbed molecule, far too high. The methods' agreement is therefore also counted without it. A value “on a cluster” is a hybrid's on the slab, corrected to the named method on a cluster that is cut from it, and so isn't independent of that hybrid's."], "members": [{"member": "at the two atoms of one dimer (bare Ge and bare Ge)", "r²SCAN+rVV10": -0.6, "HSE06-D3(BJ)": -0.72, "rev-vdW-DF2": -0.38, "RPBE": 0.33, "ωB97M-V on a cluster": -0.33}, {"member": "at the two atoms of one dimer (bare Ge and bare Sn)", "note": "Its reaction energy is for the product in which AsHC(CH₃)₃ goes to the Sn atom and H to the Ge atom, and its other values are for a path on which AsHC(CH₃)₃ goes to the Ge atom and H to the Sn atom.", "r²SCAN+rVV10": -0.51, "HSE06-D3(BJ)": -0.57, "rev-vdW-DF2": -0.26, "RPBE": 0.52, "ωB97M-V on a cluster": -0.17}], "agreement": {"margin": 0.03, "all methods but RPBE and ωB97M-V on a cluster": {"on_each_member's_sign": {"agree": 2, "disagree": 0}, "on_each_pair's_order": {"agree": 1, "disagree": 0}}, "all methods": {"on_each_member's_sign": {"agree": 0, "disagree": 2}, "on_each_pair's_order": {"agree": 1, "disagree": 0}}, "HSE06-D3(BJ) against r²SCAN+rVV10": {"on_each_member's_sign": {"agree": 2, "disagree": 0}, "on_each_pair's_order": {"agree": 1, "disagree": 0}, "mean_difference": -0.09, "mean_absolute_difference_as_percent_of_the_mean_size": 16.2, "mean_absolute_difference_in_changes_between_members_as_percent_of_their_mean_size": 66.7}, "rev-vdW-DF2 against r²SCAN+rVV10": {"on_each_member's_sign": {"agree": 2, "disagree": 0}, "on_each_pair's_order": {"agree": 1, "disagree": 0}, "mean_difference": 0.235, "mean_absolute_difference_as_percent_of_the_mean_size": 42.3, "mean_absolute_difference_in_changes_between_members_as_percent_of_their_mean_size": 33.3}, "RPBE against r²SCAN+rVV10": {"on_each_member's_sign": {"agree": 0, "disagree": 2}, "on_each_pair's_order": {"agree": 1, "disagree": 0}, "mean_difference": 0.98, "mean_absolute_difference_as_percent_of_the_mean_size": 176.6, "mean_absolute_difference_in_changes_between_members_as_percent_of_their_mean_size": 111.1}, "ωB97M-V on a cluster against r²SCAN+rVV10": {"on_each_member's_sign": {"agree": 2, "disagree": 0}, "on_each_pair's_order": {"agree": 1, "disagree": 0}, "mean_difference": 0.305, "mean_absolute_difference_as_percent_of_the_mean_size": 55.0, "mean_absolute_difference_in_changes_between_members_as_percent_of_their_mean_size": 77.8}}}, {"quantity": "the adsorption energy, in eV", "methods_and_checks": ["Plane-wave PAW DFT on slabs in the DFT code, with no zero-point terms. A learned potential proposed the structures, r²SCAN+rVV10 converged them, and any other method is a single point on those. This sort of step missed our check against measurements. Against 3 measured activation energies of hydrides' and HCl's sticking on Si(001) and Ge(001), with zero-point terms added and the lowest of our mechanisms for each, r²SCAN+rVV10 was off by 0.33 eV on average (98% of their mean size), and too low in each. On the same structures the error was 0.26 eV (77%) in HSE06-D3(BJ), 0.21 eV (62%) in rev-vdW-DF2, 0.19 eV (57%) in RPBE. An apparent activation energy of sticking is only a rough measure of the saddle's energy from the gas. RPBE has no dispersion term, so can put a state that dispersion binds, as it does a large adsorbed molecule, far too high. The methods' agreement is therefore also counted without it. A value “on a cluster” is a hybrid's on the slab, corrected to the named method on a cluster that is cut from it, and so isn't independent of that hybrid's."], "members": [{"member": "at the two atoms of one dimer (bare Ge and bare Ge)", "r²SCAN+rVV10": -1.21, "HSE06-D3(BJ)": -1.41, "rev-vdW-DF2": -1.0, "RPBE": -0.2, "ωB97M-V on a cluster": -1.29}, {"member": "at the two atoms of one dimer (bare Ge and bare Sn)", "note": "Its reaction energy is for the product in which AsHC(CH₃)₃ goes to the Sn atom and H to the Ge atom, and its other values are for a path on which AsHC(CH₃)₃ goes to the Ge atom and H to the Sn atom.", "r²SCAN+rVV10": -1.31, "HSE06-D3(BJ)": -1.52, "rev-vdW-DF2": -1.08, "RPBE": -0.26, "ωB97M-V on a cluster": -1.4}], "agreement": {"margin": 0.03, "all methods but RPBE and ωB97M-V on a cluster": {"on_each_member's_sign": {"agree": 2, "disagree": 0}, "on_each_pair's_order": {"agree": 1, "disagree": 0}}, "all methods": {"on_each_member's_sign": {"agree": 2, "disagree": 0}, "on_each_pair's_order": {"agree": 1, "disagree": 0}}, "HSE06-D3(BJ) against r²SCAN+rVV10": {"on_each_member's_sign": {"agree": 2, "disagree": 0}, "on_each_pair's_order": {"agree": 1, "disagree": 0}, "mean_difference": -0.205, "mean_absolute_difference_as_percent_of_the_mean_size": 16.3, "mean_absolute_difference_in_changes_between_members_as_percent_of_their_mean_size": 10.0}, "rev-vdW-DF2 against r²SCAN+rVV10": {"on_each_member's_sign": {"agree": 2, "disagree": 0}, "on_each_pair's_order": {"agree": 1, "disagree": 0}, "mean_difference": 0.22, "mean_absolute_difference_as_percent_of_the_mean_size": 17.5, "mean_absolute_difference_in_changes_between_members_as_percent_of_their_mean_size": 20.0}, "RPBE against r²SCAN+rVV10": {"on_each_member's_sign": {"agree": 2, "disagree": 0}, "on_each_pair's_order": {"agree": 1, "disagree": 0}, "mean_difference": 1.03, "mean_absolute_difference_as_percent_of_the_mean_size": 81.7, "mean_absolute_difference_in_changes_between_members_as_percent_of_their_mean_size": 40.0}, "ωB97M-V on a cluster against r²SCAN+rVV10": {"on_each_member's_sign": {"agree": 2, "disagree": 0}, "on_each_pair's_order": {"agree": 1, "disagree": 0}, "mean_difference": -0.085, "mean_absolute_difference_as_percent_of_the_mean_size": 6.7, "mean_absolute_difference_in_changes_between_members_as_percent_of_their_mean_size": 10.0}}}, {"quantity": "the reaction energy, in eV", "methods_and_checks": ["Plane-wave PAW DFT on slabs in the DFT code, with no zero-point terms. A learned potential proposed the structures, r²SCAN+rVV10 converged them, and any other method is a single point on those. This sort of step missed our check against measurements. Against 3 measured activation energies of hydrides' and HCl's sticking on Si(001) and Ge(001), with zero-point terms added and the lowest of our mechanisms for each, r²SCAN+rVV10 was off by 0.33 eV on average (98% of their mean size), and too low in each. On the same structures the error was 0.26 eV (77%) in HSE06-D3(BJ), 0.21 eV (62%) in rev-vdW-DF2, 0.19 eV (57%) in RPBE. An apparent activation energy of sticking is only a rough measure of the saddle's energy from the gas. RPBE has no dispersion term, so can put a state that dispersion binds, as it does a large adsorbed molecule, far too high. The methods' agreement is therefore also counted without it. A value “on a cluster” is a hybrid's on the slab, corrected to the named method on a cluster that is cut from it, and so isn't independent of that hybrid's."], "members": [{"member": "at the two atoms of one dimer (bare Ge and bare Ge)", "r²SCAN+rVV10": -2.09, "HSE06-D3(BJ)": -2.23, "rev-vdW-DF2": -1.68, "RPBE": -0.84, "ωB97M-V on a cluster": -2.2}, {"member": "at the two atoms of one dimer (bare Ge and bare Sn)", "note": "Its reaction energy is for the product in which AsHC(CH₃)₃ goes to the Sn atom and H to the Ge atom, and its other values are for a path on which AsHC(CH₃)₃ goes to the Ge atom and H to the Sn atom.", "r²SCAN+rVV10": -1.86, "HSE06-D3(BJ)": -1.98, "rev-vdW-DF2": -1.44, "RPBE": -0.69}], "agreement": {"margin": 0.03, "all methods but RPBE and ωB97M-V on a cluster": {"on_each_member's_sign": {"agree": 2, "disagree": 0}, "on_each_pair's_order": {"agree": 1, "disagree": 0}}, "all methods": {"on_each_member's_sign": {"agree": 2, "disagree": 0}, "on_each_pair's_order": {"agree": 1, "disagree": 0}}, "HSE06-D3(BJ) against r²SCAN+rVV10": {"on_each_member's_sign": {"agree": 2, "disagree": 0}, "on_each_pair's_order": {"agree": 1, "disagree": 0}, "mean_difference": -0.13, "mean_absolute_difference_as_percent_of_the_mean_size": 6.6, "mean_absolute_difference_in_changes_between_members_as_percent_of_their_mean_size": 8.7}, "rev-vdW-DF2 against r²SCAN+rVV10": {"on_each_member's_sign": {"agree": 2, "disagree": 0}, "on_each_pair's_order": {"agree": 1, "disagree": 0}, "mean_difference": 0.415, "mean_absolute_difference_as_percent_of_the_mean_size": 21.0, "mean_absolute_difference_in_changes_between_members_as_percent_of_their_mean_size": 4.3}, "RPBE against r²SCAN+rVV10": {"on_each_member's_sign": {"agree": 2, "disagree": 0}, "on_each_pair's_order": {"agree": 1, "disagree": 0}, "mean_difference": 1.21, "mean_absolute_difference_as_percent_of_the_mean_size": 61.3, "mean_absolute_difference_in_changes_between_members_as_percent_of_their_mean_size": 34.8}}}]}